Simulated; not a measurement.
{"formula": "Sm3TaO7", "space_group": "C222_1", "property": "effective masses", "method": {"name": "r²SCAN without spin–orbit coupling or phonons, as the bare bands' conductivity masses, averaged over each edge's carriers at 300 K", "program": "Our DFT code and BoltzTraP2 26.3.1", "known_error": "We have no test with 4f electrons in the core, and in our tests against HSE06 with spin–orbit coupling, r²SCAN's mean masses were 8% off for the electrons of 12 semiconductors and 13% off for the holes of nine, which were mostly too light."}, "notes": ["A carrier's mass is the harmonic mean over directions.", "The distance to the next band is the least at one k-point, among the states within 0.1 eV of the edge.", "Spin–orbit coupling on its heavy atoms can change the masses markedly.", "Real 4f levels, which are left out, can lie within the gap, and then take the place of a band edge.", "Coordinates of k are in the reciprocal axes of the conventional cell.", "The remaining notes are on the crystal's structure and ground state.", "Sm is calculated as trivalent, with its 4f electrons held in the core, so their moment and levels are left out. Its PAW file is pslibrary's, regenerated with an added f projector that was set by agreement with VASP.", "Sm's empty 4f level may really lie below the conduction band, and narrow the gap.", "The gap in r²SCAN is usually too narrow, unless a real 4f level lies inside it.", "With spin–orbit coupling a gap in r²SCAN is usually too narrow, so it needn't be nearer the real one than the gap without.", "The ground state's values with spin–orbit coupling are our DFT code's without it, plus the changes that VASP finds in r²SCAN, since our DFT code can't add it with our PAW files that hold 4f electrons in the core."], "caution": "The crystal's structure or ground state is in some doubt; see the notes after the results.", "structure": {"cell": {"a": 7.666, "b": 10.71, "c": 7.57}, "sites": [["Sm", "4a", 0.0338, 0, 0], ["Sm", "8c", 0.2325, 0.2687, 0.7588], ["Ta", "4a", 0.5016, 0, 0], ["O", "4b", 0, 0.1294, 0.25], ["O", "4b", 0, 0.5619, 0.25], ["O", "4b", 0, 0.8624, 0.25], ["O", "8c", 0.1758, 0.3733, 0.0412], ["O", "8c", 0.2013, 0.3787, 0.477]], "relaxed_in": "r²SCAN", "starting_structure": "a measured one from the Crystallography Open Database"}, "values": {"electron_mass_mₑ": 1.6, "electron_masses_by_direction_mₑ": {"along c": 0.84, "along b": 2.1, "along a": 3.7}, "electron_density_of_states_mass_mₑ": 1.7, "effective_density_of_conduction_states_at_300_K_per_cm3": 5.7e+19, "conduction_bottom_at": "Γ", "distance_to_the_next_conduction_band_eV": 0.06, "hole_mass_mₑ": 2.0, "hole_masses_by_direction_mₑ": {"along a": 1.1, "along b": 3.2, "along c": 4.2}, "hole_density_of_states_mass_mₑ": 2.4, "effective_density_of_valence_states_at_300_K_per_cm3": 9.4e+19, "valence_top_at": "zone-boundary point k = (0, 1, 0)", "distance_to_the_next_valence_band_eV": 0.03}, "ground_state": {"method": "r²SCAN", "program": "our DFT code", "energy_above_hull_meV_per_atom": 0, "magnetic_order_without_4f_moments": "none"}, "notes_on_the_results": {"notes": ["The remaining notes are on the crystal's structure and ground state.", "The ground state's band edges weren't searched for again with spin–orbit coupling, so its gap with that may be too wide."]}, "run_times": {"this_property": ["Our DFT code, r²SCAN single point with band energies, 5 runs (22 atoms, 36 k-points): from 14 s (bands at 42 k-points) to 44 s (bands at 320 k-points) on 16 vCPUs (AMD EPYC), summing to 2.7 min.", "BoltzTraP2, band interpolation and Boltzmann transport (22 atoms, 7 bands, 505 irreducible k-points): 6 s on 4 vCPUs (AMD EPYC).", "Together these used 44 vCPU-minutes."]}}